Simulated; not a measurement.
{"formula": "K2Ni12As7", "space_group": "P-6", "property": "plasma frequency and Fermi velocity", "method": {"name": "r²SCAN", "program": "The DFT code and BoltzTraP2 26.3.1", "known_error": "In our tests on 28 metals, its plasma frequencies missed the measured ones by 13% in the median and were mostly too high, most of all in the magnets Fe and FeSn, at 1.7 and 2.6 times the measured."}, "notes": ["BoltzTraP2 interpolated the bands from 234 irreducible k-points. The sums over the Fermi surface are at 300 K, without spin–orbit coupling. The plasma frequency is Drude's, unscreened. All electrons are taken to have one mean free path λ, which isn't calculated. Correlations that make electrons heavier are left out."], "values": {"plasma_frequency_eV": 2.49, "rms_fermi_velocity_1e5_m_per_s": 2.28, "resistivity_times_mean_free_path_1e-16_ohm_m2": 20.8, "lowest_plasma_frequency_eV": 1.57, "highest_plasma_frequency_eV": 3.7, "resistivity_times_mean_free_path_along_best_axis_1e-16_ohm_m2": 10.4, "resistivity_times_mean_free_path_along_worst_axis_1e-16_ohm_m2": 41.6}, "structure": {"cell": {"a": 9.474, "c": 3.797}, "sites": [["K", "1a", 0, 0, 0], ["K", "1d", "1/3", "2/3", 0.5], ["Ni", "3j", 0.1013, 0.3841, 0], ["Ni", "3j", 0.3919, 0.2079, 0], ["Ni", "3k", 0.0401, 0.7529, 0.5], ["Ni", "3k", 0.5566, 0.1291, 0.5], ["As", "1e", "2/3", "1/3", 0], ["As", "3j", 0.0668, 0.6211, 0], ["As", "3k", 0.2696, 0.0358, 0.5]], "relaxed_in": "r²SCAN", "starting_structure": "a measured one from the Crystallography Open Database"}, "ground_state": {"method": "r²SCAN", "program": "dft", "energy_above_hull_meV_per_atom": 94, "magnetic_order": "none"}, "notes_on_the_results": {"notes": ["The plasma frequency is 1.57 eV in the ab plane and 3.70 along c, with a root mean square of 2.49. On their own k-mesh, these sums have 0.64 states per eV and atom at the Fermi level.", "The resistivity times λ is 41.6 × 10⁻¹⁶ Ω m² in the ab plane and 10.4 along c, with a harmonic mean of 20.8."]}, "run_times": {"this_property": ["r²SCAN single point with band energies, 5 runs (21 atoms, 275 k-points): from 26 s (bands at 35 k-points) to 1.9 min (bands at 320 k-points) on 16 vCPUs (AMD EPYC), summing to 5.8 min.", "BoltzTraP2, band interpolation and Boltzmann transport, 3 runs (21 atoms, 11 bands): from 3 s (35 irreducible k-points) to 5 s (234 irreducible k-points) on 4 vCPUs (AMD EPYC), summing to 12 s.", "Together these used 94 vCPU-minutes."]}}